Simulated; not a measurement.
{"formula": "ZrC", "space_group": "Fm-3m", "property": "plasma frequency and Fermi velocity", "method": {"name": "r²SCAN", "program": "The DFT code and BoltzTraP2 26.3.1", "known_error": "In our tests on 28 metals, its plasma frequencies missed the measured ones by 13% in the median and were mostly too high, most of all in the magnets Fe and FeSn, at 1.7 and 2.6 times the measured."}, "notes": ["BoltzTraP2 interpolated the bands from 624 irreducible k-points. The sums over the Fermi surface are at 300 K, without spin–orbit coupling. The plasma frequency is Drude's, unscreened. All electrons are taken to have one mean free path λ, which isn't calculated. Correlations that make electrons heavier are left out."], "structure": {"cell": {"a": 4.711}, "sites": [["Zr", "4a", 0, 0, 0], ["C", "4b", 0.5, 0.5, 0.5]], "relaxed_in": "r²SCAN", "starting_structure": "a measured one from the Crystallography Open Database"}, "values": {"plasma_frequency_eV": 3.26, "rms_fermi_velocity_1e5_m_per_s": 6.44, "resistivity_times_mean_free_path_1e-16_ohm_m2": 32.2}, "ground_state": {"method": "r²SCAN", "program": "dft", "energy_above_hull_meV_per_atom": 0, "magnetic_order": "none"}, "run_times": {"this_property": ["r²SCAN single point with band energies, 5 runs (2 atoms, 12×12×12 k-mesh): from 1 s (bands at 104 k-points) to 3 s (bands at 624 k-points) on 4 vCPUs, summing to 10 s.", "BoltzTraP2, band interpolation and Boltzmann transport, 3 runs (2 atoms, 4 bands): from 6 s (104 irreducible k-points) to 10 s (624 irreducible k-points) on 4 vCPUs (Intel Xeon), summing to 23 s.", "Together these used 2.2 vCPU-minutes."]}}